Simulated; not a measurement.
{"formula": "Ba2TiO3(TeO3)", "space_group": "R3", "property": "band gap", "method": {"name": "HSE06, without phonons or spin–orbit coupling, but for the values that name the coupling", "program": "dft", "known_error": "In our tests on 25 oxides of early transition metals to which it gave 2 to 4 eV, HSE06 missed the measured gap, mostly an edge of absorption, by 0.4 eV on average, and was usually too wide."}, "notes": ["HSE06's band edges were sought on its k-mesh, at points where the ground state's bands lie at or near their edges, and where its own levels pointed to a narrower gap. So a place that symmetry doesn't fix is usually taken from those bands, and is only rough.", "The change that spin–orbit coupling makes to the gap is from HSE06 made self-consistent with it.", "Coordinates of k are in the reciprocal axes of the conventional cell."], "values": {"band_gap_eV": 3.58, "gap_type": "indirect", "valence_top_at": "zone-boundary point k = (0, 0, 1.5)", "conduction_bottom_at": "Γ", "least_direct_gap_eV": 3.94, "least_direct_gap_at": "near k = (0.05, 0.04, 1.45)", "band_gap_with_spin_orbit_eV": 3.52, "least_direct_gap_with_spin_orbit_eV": 3.77}, "structure": {"cell": {"a": 5.92, "c": 15.01}, "sites": [["Ba", "3a", 0, 0, 0], ["Ba", "3a", 0, 0, 0.4925], ["Ti", "3a", 0, 0, 0.7446], ["Te", "3a", 0, 0, 0.2422], ["O", "9b", 0.1521, 0.8125, 0.842], ["O", "9b", 0.1506, 0.3578, 0.3545]], "relaxed_in": "r²SCAN", "starting_structure": "a calculated one from the Alexandria database"}, "ground_state": {"method": "r²SCAN", "program": "dft", "energy_above_hull_meV_per_atom": 102, "band_gap_eV": 2.71, "band_gap_with_spin_orbit_eV": 2.67, "magnetic_order": "none"}, "run_times": {"this_property": ["HSE06 single point with band energies, 2 runs (10 atoms, bands at 2 k-points): 12 s (3×3×3 k-mesh) and 24 s (4×4×4 k-mesh) on 16 vCPUs (AMD EPYC).", "HSE06+SOC single point with band energies (10 atoms, 3×3×3 k-mesh, bands at 2 k-points): 92 s on 16 vCPUs (AMD EPYC).", "Together these used 34 vCPU-minutes."]}}